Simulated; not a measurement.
{"formula": "LaMoO4", "space_group": "C2/c", "property": "a calculation that gave no result", "of": {"calculation": "a search for hops in a learned potential", "settings": {"ion": "La", "by": "interstitial"}}, "method": {"name": "a search for hops in a learned potential, for the crystal as relaxed in r²SCAN+U (U = 2.7 eV on Mo)", "program": "UPET 0.3.1, and the DFT code"}, "notes": ["The remaining notes are on the crystal's structure and ground state.", "The gap in r²SCAN+U may be too narrow, but a U on Mo or W can also open a gap in a crystal that is really a metal.", "r²SCAN+U can choose the wrong magnetic order, or give one to a crystal that really has none.", "A U can give moments to a compound with one d electron that really has none, as it does the metal SrVO₃, and VO₂, whose ions really pair."], "caution": "The crystal's structure or ground state is in some doubt; see the notes after the results.", "structure": {"cell": {"a": 7.211, "b": 11.551, "c": 5.152, "beta": 129.69}, "sites": [["La", "4e", 0, 0.1333, 0.25], ["Mo", "4e", 0, 0.5966, 0.25], ["O", "8f", 0.1381, 0.2986, 0.6446], ["O", "8f", 0.2298, 0.4655, 0.187]], "relaxed_in": "r²SCAN+U (U = 2.7 eV on Mo)", "starting_structure": "a calculated one from the Alexandria database"}, "ground_state": {"method": "r²SCAN+U", "program": "dft", "energy_above_hull_meV_per_atom": 10, "magnetic_order": "antiferromagnetic"}, "notes_on_the_results": {"notes": ["No barrier is given for interstitial La, since the search in the learned potential failed to reach the saddle of a hop that may decide the barrier. So DFT had no sound path to calculate. The search ran in the learned potential PET-OMat, in a supercell of 96 atoms that repeats every 10.3 Å, with the crystal's lattice held. The interstitial and its saddles were then relaxed again in a cell of 192 atoms (14.0 Å), whose energies are given. The potential has no notion of charge. The interstitial can rest in several forms. Form A is at (0.00, 0.17, 0.75), with 6 O at 2.23 to 2.50 Å, 1 more O at 3.13 Å, 3 Mo at 3.01 to 3.25 Å and 3 La at 3.14 to 3.61 Å. Form B, which is 0.01 eV lower, is a pair of La atoms 3.35 Å apart that share one La site. Energies are counted from the interstitial's lowest form. The interstitial's lowest hops are one from form B to form B, in which 3 atoms move together, by 3.84, 1.69 and 1.69 Å, with its saddle at 1.59 eV; one from form B to form A, in which 2 atoms move together, by 5.54 and 1.69 Å, at 1.68 eV; one from form A to form A, in which 2 atoms move together, by 4.51 and 3.50 Å, at 2.68 eV; one from form A to form A, in which 2 atoms move together, by 3.50 and 2.56 Å, at 2.79 eV; one from form A to form A, in which 2 atoms move together, by 4.29 and 3.50 Å, at 2.88 eV. Of 29 candidate hops, 7 were followed to a saddle, and 2 of those proved to be several hops in a row. As the potential relaxes them, without DFT, the hops that it followed to a saddle cross the crystal along [1 0 −1] at 1.59 eV, which is at best an upper limit. That figure doesn't count as a value. Halfway along, and roughly relaxed by the potential in the smaller cell, one hop whose saddle wasn't reached lies at 0.14 eV (though its saddle is probably over 0.39). The search broke down there, so that is no result. Every barrier, place, length and energy here, but the perfect crystal's, comes from structures that the learned potential relaxed and DFT didn't. Fixed settings of the search for hops, unless a run says otherwise: BFGS relaxes the defect's forms to 0.015 eV/Å or for 150 steps, whichever comes first. Each hop is first relaxed halfway along, in up to 5 of the roomiest ways past the atoms in between. Only hops that may bear on a barrier, and a few more, get a band, by one of those ways. Another way gets one only if its middle lies below that band's top, so a lower way can be missed. A band starts with 5 to 9 images between its ends, and has springs of 1 eV/Å² and the improved tangent. FIRE moves it to 0.3 eV/Å or for 25 steps, and then, with its top image climbing and looser limits for the others, to 0.04 eV/Å or for 80 steps. A band that passes a resting place is split there. A top image that hasn't settled is then moved on its own, by BFGS. A hop is given up if its ends relax to other places, if over 0.12 eV/Å is left on its top image, or if an atom jumps over 2.2 Å between images. In a larger cell BFGS relaxes each form and saddle to 0.01 eV/Å or for 110 steps, with a saddle kept from moving along its unstable mode, or along its band if none is found. It counts as lost there if its fastest atom's distance to one of its 4 nearest neighbours changes by over 0.3 Å. Any band still running 120 minutes into the search is stopped, and so is any relaxation at 180 minutes. Fixed settings of the denser bands in PET-OMat: up to 12 hops that still have no saddle, and may decide the easiest path or the barrier that was asked for, get such bands from two starts, and keep the lower. Those have 7 to 35 images between their ends, whatever number the run has set, and springs of 5 eV/Å². FIRE moves them whole for up to 250 steps, and only then do their top images climb, by BFGS. They are given up 220 minutes into the search, and in this potential the search's other two limits on time are 180 minutes longer than usual. Within one search, any second potential only recalculates the energies, with no atom moved, and its figures aren't given here.", "The remaining notes are on the crystal's structure and ground state.", "Learned potentials relaxed some other structures of this formula and put them higher, and DFT didn't calculate them, so one may still be lower.", "A U works against bonds between atoms of Mo or W, and favours moments in their place: in our tests with r²SCAN, it removed the pairs of MoO₂'s measured structure, and took the real La₂Mo₂O₇ from 9 to 67 meV per atom above the hull. Here such atoms have moments and lie near enough to bond, so those moments, the structure and any gap may be false, and the crystal may seem more stable than it is."]}, "run_times": {"this_calculation": ["The learned potential PET-OMat, relaxations and nudged elastic bands for an interstitial's hops, then single points of the smaller cell in MACE-MPA-0 (97 atoms, at least 7 paths, minima and saddles relaxed again with 193 atoms): 77 min on 16 vCPUs (Intel Xeon)."]}}